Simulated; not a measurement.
{"formula": "Rb2Mn2US6", "space_group": "C2/m", "property": "magnetic ground state among collinear orders", "method": {"name": "r²SCAN+rVV10", "program": "dft", "known_error": "On compounds of Ce, Yb and the actinides in our tests, it told rightly whether a magnet has a net moment or is an antiferromagnet in 29 of 41, and gave moments to 30 of 43 that have no magnetic order. Its competing phases and elements may have used any of our builds. Put on one zero, their energies agreed within 0.13 meV per atom in nine of ten, but about one magnetic run in fifty ended in another state."}, "notes": ["The moments are spins alone, and a site's is that within a sphere whose radius is about 0.4 of its atom's shortest bond.", "A label such as S1 counts that element's sites, in the structure's order.", "The values with spin–orbit coupling rest on a further run, with no atom moved and the spins started along c. All the others leave it out. A small change in an actinide's spin doesn't show that the coupling matters little.", "The polarisation is averaged over about 0.1 eV.", "A partly filled 5f shell has several states in r²SCAN, and a calculation can end in one that is up to 0.1 eV per atom above the lowest, with another gap and another ranking of the magnetic orders.", "The moments on uranium are the spins alone, without the orbital moment, which opposes the spin and is usually as large or larger. The real moments on uranium, and their order, may be quite different, or they may vanish.", "r²SCAN+rVV10 can give a metal moments that are too large, or that the real one lacks, and can choose the wrong order."], "caution": "Some of these results are doubtful; see the notes after them.", "structure": {"cell": {"a": 6.55, "b": 10.959, "c": 8.169, "beta": 106.47}, "sites": [["Rb", "4g", 0, 0.1654, 0], ["Mn", "4h", 0, 0.3316, 0.5], ["U", "2c", 0, 0, 0.5], ["S", "4i", 0.2904, 0, 0.3256], ["S", "8j", 0.2216, 0.1741, 0.6838]], "relaxed_in": "r²SCAN+rVV10", "starting_structure": "a calculated one from the Alexandria database"}, "values": {"magnetic_order": "ferromagnetic", "kind_of_order_is_decided_in_this_method": false, "net_moment_μB_per_formula_unit": 10.0, "magnetisation_T": 0.41, "site_moments_μB": {"Mn": 4.02, "U": 1.42, "S1": -0.06, "S2": -0.05}, "spin_polarisation_at_fermi_level_percent": 100, "whole_band_gap_of_the_insulating_spin_eV": 2.5, "with_spin_orbit": {"sizes_of_spin_moments_μB": {"Mn": 4.02, "U": 1.3}, "net_spin_moment_μB_per_formula_unit": 9.93}, "without_it_on_the_same_k_points": {"sizes_of_spin_moments_μB": {"Mn": 4.02, "U": 1.42}, "net_spin_moment_μB_per_formula_unit": 10.0}, "list_of_orders": [{"order": "parallel spins", "energy_meV_per_magnetic_atom": 0}, {"order": "spins opposed in none of the Mn–U pairs at 3.63 Å, none of the Mn–Mn pairs at 3.69 Å, none at 3.73 Å and all at 8.09 Å", "energy_meV_per_magnetic_atom": 0.0}, {"order": "spins opposed in none of the Mn–U pairs at 3.63 Å, all of the Mn–Mn pairs at 3.69 Å, half at 3.73 Å and half at 8.09 Å", "energy_meV_per_magnetic_atom": 17.8}, {"order": "spins opposed in all of the Mn–U pairs at 3.63 Å, none of the Mn–Mn pairs at 3.69 Å, all at 3.73 Å and none at 8.09 Å", "energy_meV_per_magnetic_atom": 24}]}, "ground_state": {"method": "r²SCAN+rVV10", "program": "dft", "energy_above_hull_meV_per_atom": 30}, "notes_on_the_results": {"notes": ["By their coarse meshes of k-points, the list's energies can be several meV off.", "The magnetic order is undecided, since the lowest states are too close to rank with confidence. One of them has opposed spins and no net moment, and the values are for another.", "This is the lowest state found from 15 collinear starts. The list's distances and energies, per Mn or U atom, are from rougher runs with fewer k-points, on the structure relaxed from parallel spins. With the full k-points, and relaxed only where that promised a gain, the best other state lies within 0.1 meV per Mn or U atom of it. The list leaves out further states, from +19.4 up.", "It is a half-metal, with its gap in the minority spin. r²SCAN puts the filled 5f levels of uranium too high and the empty ones too low, which can close a gap, and then makes its magnetic order and spin polarisation unreliable.", "The ground state's bands, in r²SCAN+rVV10, touch or overlap only slightly, and that functional can close a real gap."]}}